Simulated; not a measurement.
{"formula": "BiMnSbO6", "space_group": "P-31c", "property": "orbital make-up of the electronic states", "method": {"name": "r²SCAN+U (U = 1.7 eV on Mn), with Löwdin's projections of the states", "program": "our DFT code", "known_error": "In our tests on eleven compounds of Cr to Ni, VASP's U, which acts on other orbitals than our DFT code's, gave the d states 1 to 9 points more of the valence edge, in one made the lowest empty state another band's, and moved the d states' centre up by up to 0.4 eV and the anion's p down by up to 0.6 in the five where those were compared, while another choice of orbitals often changes a share by 10 to 60% of itself."}, "notes": ["Our DFT code projects the states on free atoms' orbitals, made orthogonal by Löwdin's method, and our own script averages over energy, so counts and shares are approximate.", "A shell's centre is the mean energy of the middle 80% of its filled states, over all its element's atoms, and its marks are the means around their 10% and 90% points. Its count includes its share of the bonds, so a formally empty shell has one too.", "What a shell has below the lowest energy that is counted, as in the 2s bands of N, O and F, is left out, so its count can be short.", "Energies are from the valence-band top, and states are counted down to −12 eV, or −17 for Bi 6s and Sb 5s. A shell may have gaps between its marks, so its centre is a mean and needn't be a level. Weight in a distant band can pull a mark far out, and the centre too.", "The U lowers the filled states of the shell that it acts on and raises the empty ones, so these figures depend on its size.", "The shares of the highest filled and the lowest empty state are means over any states that are degenerate with them. Those within 0.3 eV can differ, since a flatter band nearby can outweigh that state.", "The rest of the states lies in shells that aren't named, such as most elements' outer s, or in no orbital, as between the atoms. Most metals' empty p shells aren't projected on, so their neighbours' counts and shares take in part of that weight.", "These states are calculated without spin–orbit coupling, which would split Bi 6p and Sb 5p.", "The remaining notes are on the crystal's structure and ground state.", "In our tests on oxides, the gap in r²SCAN with a U missed measured ones by 0.5 eV on average, and was about as often too wide as too narrow.", "With spin–orbit coupling a gap in r²SCAN+U is usually too narrow, so it needn't be nearer the real one than the gap without.", "r²SCAN+U can choose the wrong magnetic order, or give one to a crystal that really has none."], "caution": "The crystal's structure or ground state is in some doubt; see the notes after the results.", "values": {"filled_shells": {"Bi 6s": {"electrons_per_atom": 1.8, "centre_eV": -8.38, "lower_mark_eV": -10.2, "upper_mark_eV": -0.8}, "Bi 6p": {"electrons_per_atom": 1.2, "centre_eV": -4.37, "lower_mark_eV": -6.4, "upper_mark_eV": -2.4}, "Mn 3d": {"electrons_per_atom": 4.8, "centre_eV": -4.34, "lower_mark_eV": -6.2, "upper_mark_eV": -1.7}, "Sb 5s": {"electrons_per_atom": 0.7, "centre_eV": -8.3, "lower_mark_eV": -9.5, "upper_mark_eV": -6.0}, "Sb 5p": {"electrons_per_atom": 1.0, "centre_eV": -5.17, "lower_mark_eV": -6.3, "upper_mark_eV": -2.8}, "O 2p": {"electrons_per_atom": 5.0, "centre_eV": -3.19, "lower_mark_eV": -6.2, "upper_mark_eV": -1.2}}, "shares_within_0.3_eV_of_the_valence_band_top_percent": {"O 2p": 75, "Bi 6s": 17, "Mn 3d": 2, "Sb 5p": 1, "Bi 6p": 1, "the rest": 4}, "shares_within_0.3_eV_of_the_conduction_band_bottom_percent": {"Mn 3d": 48, "O 2p": 30, "Bi 6p": 10, "Sb 5p": 2, "Sb 5s": 1, "the rest": 9}, "shares_of_the_highest_filled_state_percent": {"O 2p": 77, "Bi 6s": 18, "Sb 5p": 1, "the rest": 3}, "shares_of_the_lowest_empty_state_percent": {"Mn 3d": 47, "O 2p": 24, "Bi 6p": 15, "Sb 5s": 2, "Sb 5p": 1, "the rest": 11}}, "structure": {"cell": {"a": 5.138, "c": 9.971}, "sites": [["Bi", "2b", 0, 0, 0], ["Mn", "2c", "1/3", "2/3", 0.25], ["Sb", "2d", "2/3", "1/3", 0.25], ["O", "12i", 0.0112, 0.3765, 0.1426]], "relaxed_in": "r²SCAN+U (U = 1.7 eV on Mn)", "starting_structure": "a guess, made by putting other elements into another crystal's structure, and relaxing or resizing it with learned potentials"}, "ground_state": {"method": "r²SCAN+U", "program": "our DFT code", "energy_above_hull_meV_per_atom": 0, "magnetic_order": "antiferromagnetic"}, "notes_on_the_results": {"notes": ["The remaining notes are on the crystal's structure and ground state.", "The ground state's band edges weren't searched for again with spin–orbit coupling, so its gap with that may be too wide."]}, "run_times": {"this_property": ["Our DFT code, r²SCAN+U single point with density of states (36 atoms, 45 k-points, 462-point k-mesh for the density of states, spin-polarised): 5.5 min on 16 vCPUs (AMD EPYC)."]}}